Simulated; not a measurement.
{"material": "amorphous Ta₀.₈Nb₀.₂O₂.₅ on GaN", "family": "amorphous insulators on GaN and silicon carbide", "design": {"channel": "GaN", "host": "Ta", "guest": "Nb", "share": 0.2, "nitrogen": 0}, "what": "one periodic stack of amorphous Ta₀.₈Nb₀.₂O₂.₅ and GaN(0001), with two interfaces", "formula": "Ga120Nb6Ta24H18N120O84", "method": "Quenched from the melt with the learned potential PET-MAD, and partly relaxed in r²SCAN with the channel's inner planes held. The barriers use this stack's line-up, HSE06 edges for the channel, and dielectric-dependent PBE0 edges for the vibrating glass. The channel is two mirrored halves, whose backs are capped with hydrogen and face each other across a gap.", "check_against_measurements": {"summary": "Barriers for holes were compared with 18 photoemission values from three groups, mostly of simple oxides on GaN. A change of insulator within one group's values was 0.63 eV off, against 1.03 eV for predicting no change, but among the metal oxides alone it was hardly better than predicting no change. Barriers for electrons failed the same check (1.6 eV off, no better than no change), and oxynitrides, the interface's own dipole and the other properties are unchecked.", "properties": {"barrier for holes": {"bar": "missed, with an error in a change of 0.63 eV, where 0.5 was allowed and predicting no change gives 1.03", "least_change_taken_as_resolved": "0.65 eV"}}, "failed": {"barrier for electrons": "an error in a change of 1.63 eV, against a bar of 0.50 and 1.60 for predicting no change"}}, "known_limit": "Against 12 measured cases on GaN and SiC, ten of this method's conduction edges were within about 0.8 eV, as often high as low. MgO's was about 3 eV too low, and that of an oxide of Al and Ti 1.5 eV too high. So a change in the barrier for electrons between insulators was no better than predicting none.", "caveats": ["By our own rule, a cell is partly crystallised if its cations' strongest Bragg peak is over half a perfect crystal's. Glassy ones have 0.15 to 0.4 of it, and some lie between.", "The hybrid's gaps of these glasses can miss those of real films by about 2 eV either way. Silica's is 9.9 eV against a measured 8.9 (Afanas'ev and Stesmans, 2000), and MgO's barriers on GaN are 2.3 eV for holes and 0.1 for electrons, against a measured 1.2 and 2.8 (Supardan and colleagues, 2019)."], "against_photoemission": "This very pair wasn't compared. In the check's Ta₂O₅ on GaN, the insulator's conduction edge over the channel's valence edge is 0.78 eV above one group's measured value, and the barrier for holes is 0.44 eV above one group's measured value. This design may miss by another amount.", "quench_ps": 13.8, "partly_crystallised": false, "strongest_bragg_peak_of_the_cations": 0.326, "barriers_ev": {"electrons": 0.965, "holes": 1.42}, "r2scan_gap_at_one_k_point_ev": 2.21, "largest_force_left_ev_angstrom": 1.723, "structure_from_learned_potential": {"lattice_angstrom": [[9.567, 5.524, 0.0], [-9.567, 5.524, 0.0], [0.0, 0.0, 46.342]], "sites_fractional": [["Ga", 0.9999, 0.5071, 0.6058], ["Ga", 0.1686, 0.8401, 0.6062], ["Ga", 0.0019, 0.0042, 0.6042], ["Ga", 0.1699, 0.3417, 0.6032], ["Ga", 0.3369, 0.6755, 0.6041], ["Ga", 0.3332, 0.1734, 0.6028], ["Ga", 0.5032, 0.509, 0.6066], ["Ga", 0.6723, 0.838, 0.6062], ["Ga", 0.4985, 0.0066, 0.6086], ["Ga", 0.6694, 0.3379, 0.6066], ["Ga", 0.8328, 0.6682, 0.6046], ["Ga", 0.8364, 0.1721, 0.6072], ["N", 0.1679, 0.6734, 0.5921], ["N", 0.3356, 0.0053, 0.5912], ["N", 0.1667, 0.1725, 0.5902], ["N", 0.3369, 0.5067, 0.5912], ["N", 0.5068, 0.8446, 0.5929], ["N", 0.5038, 0.3414, 0.5927], ["N", 0.6676, 0.6704, 0.591], ["N", 0.8358, 0.0067, 0.5918], ["N", 0.668, 0.1692, 0.5938], ["N", 0.8325, 0.5022, 0.5907], ["N", 0.0005, 0.8366, 0.5921], ["N", 0.0001, 0.3396, 0.592], ["Ga", 0.1664, 0.6674, 0.5497], ["Ga", 0.3341, 1.0, 0.5495], ["Ga", 0.1664, 0.1671, 0.5486], ["Ga", 0.3345, 0.501, 0.5492], ["Ga", 0.5019, 0.836, 0.5502], ["Ga", 0.5016, 0.3355, 0.5499], ["Ga", 0.6665, 0.667, 0.5494], ["Ga", 0.8333, 0.001, 0.5498], ["Ga", 0.6666, 0.1665, 0.5506], ["Ga", 0.833, 0.4999, 0.5493], ["Ga", 0.0002, 0.8334, 0.5496], ["Ga", 0.9991, 0.3339, 0.5497], ["N", 0.0, 0.5, 0.5356], ["N", 0.1667, 0.8333, 0.5356], ["N", 0.0, 0.0, 0.5356], ["N", 0.1667, 0.3333, 0.5356], ["N", 0.3333, 0.6667, 0.5356], ["N", 0.3333, 0.1667, 0.5356], ["N", 0.5, 0.5, 0.5356], ["N", 0.6667, 0.8333, 0.5356], ["N", 0.5, 0.0, 0.5356], ["N", 0.6667, 0.3333, 0.5356], ["N", 0.8333, 0.6667, 0.5356], ["N", 0.8333, 0.1667, 0.5356], ["Ga", 0.0, 0.5, 0.4934], ["Ga", 0.1667, 0.8333, 0.4934], ["Ga", 0.0, 0.0, 0.4934], ["Ga", 0.1667, 0.3333, 0.4934], ["Ga", 0.3333, 0.6667, 0.4934], ["Ga", 0.3333, 0.1667, 0.4934], ["Ga", 0.5, 0.5, 0.4934], ["Ga", 0.6667, 0.8333, 0.4934], ["Ga", 0.5, 0.0, 0.4934], ["Ga", 0.6667, 0.3333, 0.4934], ["Ga", 0.8333, 0.6667, 0.4934], ["Ga", 0.8333, 0.1667, 0.4934], ["N", 0.1667, 0.6667, 0.4795], ["N", 0.3333, 1.0, 0.4795], ["N", 0.1667, 0.1667, 0.4795], ["N", 0.3333, 0.5, 0.4795], ["N", 0.5, 0.8333, 0.4795], ["N", 0.5, 0.3333, 0.4795], ["N", 0.6667, 0.6667, 0.4795], ["N", 0.8333, 1.0, 0.4795], ["N", 0.6667, 0.1667, 0.4795], ["N", 0.8333, 0.5, 0.4795], ["N", 0.0, 0.8333, 0.4795], ["N", 1.0, 0.3333, 0.4795], ["Ga", 0.1667, 0.6667, 0.4373], ["Ga", 0.3333, 1.0, 0.4373], ["Ga", 0.1667, 0.1667, 0.4373], ["Ga", 0.3333, 0.5, 0.4373], ["Ga", 0.5, 0.8333, 0.4373], ["Ga", 0.5, 0.3333, 0.4373], ["Ga", 0.6667, 0.6667, 0.4373], ["Ga", 0.8333, 1.0, 0.4373], ["Ga", 0.6667, 0.1667, 0.4373], ["Ga", 0.8333, 0.5, 0.4373], ["Ga", 0.0, 0.8333, 0.4373], ["Ga", 1.0, 0.3333, 0.4373], ["N", 0.0, 0.5, 0.4235], ["N", 0.1667, 0.8333, 0.4235], ["N", 0.0, 0.0, 0.4235], ["N", 0.1667, 0.3333, 0.4235], ["N", 0.3333, 0.6667, 0.4235], ["N", 0.3333, 0.1667, 0.4235], ["N", 0.5, 0.5, 0.4235], ["N", 0.6667, 0.8333, 0.4235], ["N", 0.5, 0.0, 0.4235], ["N", 0.6667, 0.3333, 0.4235], ["N", 0.8333, 0.6667, 0.4235], ["N", 0.8333, 0.1667, 0.4235], ["Ga", 0.0, 0.5, 0.3813], ["Ga", 0.1667, 0.8333, 0.3813], ["Ga", 0.0, 0.0, 0.3813], ["Ga", 0.1667, 0.3333, 0.3813], ["Ga", 0.3333, 0.6667, 0.3813], ["Ga", 0.3333, 0.1667, 0.3813], ["Ga", 0.5, 0.5, 0.3813], ["Ga", 0.6667, 0.8333, 0.3813], ["Ga", 0.5, 0.0, 0.3813], ["Ga", 0.6667, 0.3333, 0.3813], ["Ga", 0.8333, 0.6667, 0.3813], ["Ga", 0.8333, 0.1667, 0.3813], ["N", 0.1667, 0.6667, 0.3675], ["N", 0.3333, 1.0, 0.3675], ["N", 0.1667, 0.1667, 0.3675], ["N", 0.3333, 0.5, 0.3675], ["N", 0.5, 0.8333, 0.3675], ["N", 0.5, 0.3333, 0.3675], ["N", 0.6667, 0.6667, 0.3675], ["N", 0.8333, 1.0, 0.3675], ["N", 0.6667, 0.1667, 0.3675], ["N", 0.8333, 0.5, 0.3675], ["N", 0.0, 0.8333, 0.3675], ["N", 1.0, 0.3333, 0.3675], ["H", 0.3333, 1.0, 0.3455], ["H", 0.1667, 0.1667, 0.3455], ["H", 0.3333, 0.5, 0.3455], ["H", 0.5, 0.8333, 0.3455], ["H", 0.6667, 0.6667, 0.3455], ["H", 0.6667, 0.1667, 0.3455], ["H", 0.8333, 0.5, 0.3455], ["H", 0.0, 0.8333, 0.3455], ["H", 1.0, 0.3333, 0.3455], ["Ga", 0.9986, 0.5016, 0.0015], ["Ga", 0.1715, 0.8378, 0.0], ["Ga", 0.0016, 0.9991, 0.0066], ["Ga", 0.1629, 0.3282, 0.0007], ["Ga", 0.3323, 0.6641, 0.9989], ["Ga", 0.3413, 0.1677, 0.0017], ["Ga", 0.5021, 0.4957, 0.9992], ["Ga", 0.667, 0.8313, 0.0007], ["Ga", 0.5001, 0.0021, 0.0012], ["Ga", 0.6698, 0.3339, 0.9984], ["Ga", 0.8317, 0.6637, 0.0009], ["Ga", 0.8302, 0.1666, 0.9988], ["N", 0.1685, 0.6689, 0.0133], ["N", 0.3347, 0.0002, 0.0157], ["N", 0.1699, 0.1649, 0.0147], ["N", 0.3327, 0.4957, 0.0124], ["N", 0.4993, 0.8318, 0.013], ["N", 0.5055, 0.3351, 0.0145], ["N", 0.6643, 0.664, 0.0146], ["N", 0.8347, 0.0013, 0.0136], ["N", 0.6678, 0.1684, 0.0145], ["N", 0.8315, 0.4992, 0.0149], ["N", 0.0003, 0.8313, 0.014], ["N", 0.998, 0.3322, 0.0135], ["Ga", 0.1673, 0.6672, 0.0557], ["Ga", 0.3338, 0.0001, 0.0568], ["Ga", 0.1687, 0.1678, 0.057], ["Ga", 0.3341, 0.4998, 0.0553], ["Ga", 0.4995, 0.8331, 0.0556], ["Ga", 0.5021, 0.3344, 0.056], ["Ga", 0.666, 0.6656, 0.0561], ["Ga", 0.832, 0.0006, 0.0565], ["Ga", 0.6668, 0.1678, 0.0559], ["Ga", 0.8321, 0.4989, 0.0563], ["Ga", 0.0001, 0.8314, 0.0567], ["Ga", 0.9991, 0.3329, 0.0558], ["N", 0.0, 0.5, 0.0699], ["N", 0.1667, 0.8333, 0.0699], ["N", 0.0, 0.0, 0.0699], ["N", 0.1667, 0.3333, 0.0699], ["N", 0.3333, 0.6667, 0.0699], ["N", 0.3333, 0.1667, 0.0699], ["N", 0.5, 0.5, 0.0699], ["N", 0.6667, 0.8333, 0.0699], ["N", 0.5, 0.0, 0.0699], ["N", 0.6667, 0.3333, 0.0699], ["N", 0.8333, 0.6667, 0.0699], ["N", 0.8333, 0.1667, 0.0699], ["Ga", 0.0, 0.5, 0.1121], ["Ga", 0.1667, 0.8333, 0.1121], ["Ga", 0.0, 0.0, 0.1121], ["Ga", 0.1667, 0.3333, 0.1121], ["Ga", 0.3333, 0.6667, 0.1121], ["Ga", 0.3333, 0.1667, 0.1121], ["Ga", 0.5, 0.5, 0.1121], ["Ga", 0.6667, 0.8333, 0.1121], ["Ga", 0.5, 0.0, 0.1121], ["Ga", 0.6667, 0.3333, 0.1121], ["Ga", 0.8333, 0.6667, 0.1121], ["Ga", 0.8333, 0.1667, 0.1121], ["N", 0.1667, 0.6667, 0.1259], ["N", 0.3333, 1.0, 0.1259], ["N", 0.1667, 0.1667, 0.1259], ["N", 0.3333, 0.5, 0.1259], ["N", 0.5, 0.8333, 0.1259], ["N", 0.5, 0.3333, 0.1259], ["N", 0.6667, 0.6667, 0.1259], ["N", 0.8333, 1.0, 0.1259], ["N", 0.6667, 0.1667, 0.1259], ["N", 0.8333, 0.5, 0.1259], ["N", 0.0, 0.8333, 0.1259], ["N", 1.0, 0.3333, 0.1259], ["Ga", 0.1667, 0.6667, 0.1681], ["Ga", 0.3333, 1.0, 0.1681], ["Ga", 0.1667, 0.1667, 0.1681], ["Ga", 0.3333, 0.5, 0.1681], ["Ga", 0.5, 0.8333, 0.1681], ["Ga", 0.5, 0.3333, 0.1681], ["Ga", 0.6667, 0.6667, 0.1681], ["Ga", 0.8333, 1.0, 0.1681], ["Ga", 0.6667, 0.1667, 0.1681], ["Ga", 0.8333, 0.5, 0.1681], ["Ga", 0.0, 0.8333, 0.1681], ["Ga", 1.0, 0.3333, 0.1681], ["N", 0.0, 0.5, 0.1819], ["N", 0.1667, 0.8333, 0.1819], ["N", 0.0, 0.0, 0.1819], ["N", 0.1667, 0.3333, 0.1819], ["N", 0.3333, 0.6667, 0.1819], ["N", 0.3333, 0.1667, 0.1819], ["N", 0.5, 0.5, 0.1819], ["N", 0.6667, 0.8333, 0.1819], ["N", 0.5, 0.0, 0.1819], ["N", 0.6667, 0.3333, 0.1819], ["N", 0.8333, 0.6667, 0.1819], ["N", 0.8333, 0.1667, 0.1819], ["Ga", 0.0, 0.5, 0.2242], ["Ga", 0.1667, 0.8333, 0.2242], ["Ga", 0.0, 0.0, 0.2242], ["Ga", 0.1667, 0.3333, 0.2242], ["Ga", 0.3333, 0.6667, 0.2242], ["Ga", 0.3333, 0.1667, 0.2242], ["Ga", 0.5, 0.5, 0.2242], ["Ga", 0.6667, 0.8333, 0.2242], ["Ga", 0.5, 0.0, 0.2242], ["Ga", 0.6667, 0.3333, 0.2242], ["Ga", 0.8333, 0.6667, 0.2242], ["Ga", 0.8333, 0.1667, 0.2242], ["N", 0.1667, 0.6667, 0.238], ["N", 0.3333, 1.0, 0.238], ["N", 0.1667, 0.1667, 0.238], ["N", 0.3333, 0.5, 0.238], ["N", 0.5, 0.8333, 0.238], ["N", 0.5, 0.3333, 0.238], ["N", 0.6667, 0.6667, 0.238], ["N", 0.8333, 1.0, 0.238], ["N", 0.6667, 0.1667, 0.238], ["N", 0.8333, 0.5, 0.238], ["N", 0.0, 0.8333, 0.238], ["N", 1.0, 0.3333, 0.238], ["H", 0.3333, 1.0, 0.26], ["H", 0.1667, 0.1667, 0.26], ["H", 0.3333, 0.5, 0.26], ["H", 0.5, 0.8333, 0.26], ["H", 0.6667, 0.6667, 0.26], ["H", 0.6667, 0.1667, 0.26], ["H", 0.8333, 0.5, 0.26], ["H", 0.0, 0.8333, 0.26], ["H", 1.0, 0.3333, 0.26], ["O", 0.6833, 0.3359, 0.958], ["O", 0.7832, 0.1364, 0.9605], ["Ta", 0.6929, 0.6845, 0.9377], ["Nb", 0.2838, 0.2616, 0.7148], ["O", 0.6658, 0.6813, 0.8567], ["O", 0.1278, 0.7415, 0.7394], ["Ta", 0.2132, 0.6776, 0.7719], ["O", 0.3888, 0.1977, 0.6977], ["Ta", 0.1227, 0.214, 0.9262], ["Ta", 0.7976, 0.3786, 0.7676], ["Ta", 0.5403, 0.4702, 0.8502], ["O", 0.9869, 0.7802, 0.8528], ["Ta", 0.8429, 0.6736, 0.8779], ["O", 0.9937, 0.6643, 0.6943], ["O", 0.4899, 0.4106, 0.8886], ["O", 0.6825, 0.8122, 0.9621], ["O", 0.5038, 0.1829, 0.9197], ["O", 0.5852, 0.0885, 0.8054], ["O", 0.8042, 0.7825, 0.9061], ["O", 0.1139, 0.2657, 0.9634], ["O", 0.9745, 0.5115, 0.9632], ["Ta", 0.8679, 0.477, 0.9305], ["O", 0.2298, 0.1308, 0.7493], ["O", 0.6975, 0.943, 0.7468], ["Nb", 0.8247, 0.4813, 0.6692], ["Nb", 0.5562, 0.491, 0.7674], ["Ta", 0.6432, 0.127, 0.9356], ["O", 0.0184, 0.4638, 0.9107], ["O", 0.5252, 0.0913, 0.8625], ["O", 0.7966, 0.794, 0.8066], ["O", 0.2059, 0.5734, 0.6885], ["O", 0.1795, 0.9612, 0.6991], ["O", 0.3157, 0.6405, 0.9595], ["Ta", 0.1967, 0.4402, 0.8324], ["Ta", 0.5043, 0.3486, 0.9275], ["Ta", 0.5877, 0.9935, 0.7688], ["O", 0.3239, 0.4149, 0.6924], ["O", 0.1848, 0.8828, 0.6451], ["O", 0.5225, 0.4875, 0.9588], ["Ta", 0.7084, 0.6979, 0.6715], ["O", 0.688, 0.3434, 0.6467], ["Nb", 0.0297, 0.1858, 0.6621], ["O", 0.8003, 0.2613, 0.8559], ["O", 0.5174, 0.6454, 0.9178], ["O", 0.5459, 0.6971, 0.692], ["O", 0.7784, 0.3732, 0.8069], ["O", 0.3572, 0.6874, 0.643], ["O", 0.5052, 0.2835, 0.7784], ["O", 0.4622, 0.0403, 0.7469], ["O", 0.5145, 0.297, 0.8366], ["O", 0.8687, 0.1775, 0.6479], ["O", 0.3648, 0.4847, 0.8496], ["Ta", 0.0144, 0.1165, 0.8211], ["O", 0.9441, 0.8583, 0.7504], ["O", 0.5063, 0.5442, 0.6466], ["O", 0.8234, 0.6623, 0.9617], ["O", 0.3193, 0.1749, 0.6426], ["O", 0.2213, 0.5684, 0.7426], ["O", 0.7795, 0.2915, 0.9112], ["O", 0.9456, 0.6416, 0.9058], ["Ta", 0.6375, 0.2239, 0.834], ["O", 0.7145, 0.8269, 0.644], ["O", 0.0987, 0.7272, 0.7992], ["O", 0.729, 0.1914, 0.7587], ["O", 0.2757, 0.8547, 0.8495], ["O", 0.9652, 0.1867, 0.9054], ["Ta", 0.1482, 0.8648, 0.8264], ["O", 0.1567, 0.292, 0.8055], ["O", 0.9749, 0.5209, 0.6444], ["O", 0.6423, 0.6809, 0.7574], ["O", 0.3696, 0.194, 0.9629], ["Ta", 0.3668, 0.111, 0.7678], ["O", 0.8393, 0.0039, 0.8452], ["O", 0.1684, 0.3445, 0.6438], ["O", 0.0226, 0.0374, 0.6441], ["O", 0.0534, 0.254, 0.8534], ["O", 0.5361, 0.8451, 0.8551], ["Ta", 0.2705, 0.0339, 0.9345], ["O", 0.7195, 0.4852, 0.7541], ["O", 0.3953, 0.404, 0.7453], ["O", 0.9838, 0.4856, 0.7586], ["O", 0.3005, 0.2256, 0.9158], ["O", 0.9008, 0.4107, 0.701], ["O", 0.8132, 0.6427, 0.6442], ["O", 0.9159, 0.0546, 0.7868], ["O", 0.6322, 0.8816, 0.7978], ["Ta", 0.3208, 0.039, 0.6645], ["O", 0.0884, 0.1804, 0.7011], ["O", 0.7056, 0.5366, 0.6902], ["O", 0.1052, 0.0215, 0.8292], ["O", 0.8692, 0.8221, 0.6944], ["O", 0.4702, 0.0284, 0.6486], ["Nb", 0.0767, 0.5606, 0.7145], ["O", 0.576, 0.979, 0.9093], ["O", 0.3015, 0.9433, 0.9041], ["Ta", 0.9546, 0.3262, 0.881], ["Ta", 0.3342, 0.6003, 0.9214], ["O", 0.6955, 0.5051, 0.9188], ["O", 0.3215, 0.7173, 0.8954], ["Ta", 0.4297, 0.9087, 0.8786], ["O", 0.2896, 0.0048, 0.8005], ["O", 0.0898, 0.0258, 0.9327], ["O", 0.3952, 0.8223, 0.7736], ["O", 0.5394, 0.5145, 0.8068], ["O", 0.2299, 0.4102, 0.9129], ["O", 0.227, 0.5731, 0.8042], ["O", 0.7338, 0.4998, 0.8599], ["Nb", 0.0207, 0.824, 0.7151], ["Ta", 0.6825, 0.8407, 0.8344], ["O", 0.0879, 0.4852, 0.8575], ["Ta", 0.7933, 0.8622, 0.7694], ["Ta", 0.3847, 0.5845, 0.6712], ["O", 0.4966, 0.0274, 0.9626], ["O", 0.1965, 0.8951, 0.9626]]}, "structure_after_r2scan": {"lattice_angstrom": [[9.567, 5.524, 0.0], [-9.567, 5.524, 0.0], [0.0, 0.0, 46.342]], "sites_fractional": [["Ga", 0.9984, 0.5033, 0.6055], ["Ga", 0.1668, 0.8344, 0.6062], ["Ga", 0.0042, 0.0031, 0.6057], ["Ga", 0.1705, 0.3395, 0.6023], ["Ga", 0.3351, 0.6685, 0.6047], ["Ga", 0.3335, 0.1683, 0.6032], ["Ga", 0.5012, 0.5021, 0.6055], ["Ga", 0.6705, 0.8314, 0.6071], ["Ga", 0.4985, 0.0012, 0.6082], ["Ga", 0.6685, 0.3322, 0.6052], ["Ga", 0.8298, 0.6622, 0.6051], ["Ga", 0.8419, 0.1705, 0.6089], ["N", 0.1676, 0.6692, 0.5921], ["N", 0.3348, 0.0005, 0.5912], ["N", 0.1676, 0.1693, 0.5905], ["N", 0.3375, 0.504, 0.5902], ["N", 0.5047, 0.8379, 0.5934], ["N", 0.5024, 0.3352, 0.5919], ["N", 0.6665, 0.6665, 0.5909], ["N", 0.8361, 0.0024, 0.5933], ["N", 0.6706, 0.1635, 0.5939], ["N", 0.8315, 0.4988, 0.5903], ["N", 0.9986, 0.8332, 0.5928], ["N", 0.0, 0.3365, 0.5919], ["Ga", 0.1666, 0.667, 0.5498], ["Ga", 0.3339, 0.9995, 0.5495], ["Ga", 0.1666, 0.1666, 0.5488], ["Ga", 0.3346, 0.501, 0.5488], ["Ga", 0.5014, 0.8348, 0.5505], ["Ga", 0.501, 0.3345, 0.5496], ["Ga", 0.6666, 0.6668, 0.5495], ["Ga", 0.8334, 0.0006, 0.5505], ["Ga", 0.6673, 0.1655, 0.5507], ["Ga", 0.833, 0.5, 0.5491], ["Ga", 0.9997, 0.8332, 0.55], ["Ga", 0.9988, 0.3335, 0.5497], ["N", 0.0, 0.5, 0.5356], ["N", 0.1667, 0.8333, 0.5356], ["N", 0.0, 0.0, 0.5356], ["N", 0.1667, 0.3333, 0.5356], ["N", 0.3333, 0.6667, 0.5356], ["N", 0.3333, 0.1667, 0.5356], ["N", 0.5, 0.5, 0.5356], ["N", 0.6667, 0.8333, 0.5356], ["N", 0.5, 0.0, 0.5356], ["N", 0.6667, 0.3333, 0.5356], ["N", 0.8333, 0.6667, 0.5356], ["N", 0.8333, 0.1667, 0.5356], ["Ga", 0.0, 0.5, 0.4934], ["Ga", 0.1667, 0.8333, 0.4934], ["Ga", 0.0, 0.0, 0.4934], ["Ga", 0.1667, 0.3333, 0.4934], ["Ga", 0.3333, 0.6667, 0.4934], ["Ga", 0.3333, 0.1667, 0.4934], ["Ga", 0.5, 0.5, 0.4934], ["Ga", 0.6667, 0.8333, 0.4934], ["Ga", 0.5, 0.0, 0.4934], ["Ga", 0.6667, 0.3333, 0.4934], ["Ga", 0.8333, 0.6667, 0.4934], ["Ga", 0.8333, 0.1667, 0.4934], ["N", 0.1667, 0.6667, 0.4795], ["N", 0.3333, 1.0, 0.4795], ["N", 0.1667, 0.1667, 0.4795], ["N", 0.3333, 0.5, 0.4795], ["N", 0.5, 0.8333, 0.4795], ["N", 0.5, 0.3333, 0.4795], ["N", 0.6667, 0.6667, 0.4795], ["N", 0.8333, 1.0, 0.4795], ["N", 0.6667, 0.1667, 0.4795], ["N", 0.8333, 0.5, 0.4795], ["N", 0.0, 0.8333, 0.4795], ["N", 1.0, 0.3333, 0.4795], ["Ga", 0.1667, 0.6667, 0.4373], ["Ga", 0.3333, 1.0, 0.4373], ["Ga", 0.1667, 0.1667, 0.4373], ["Ga", 0.3333, 0.5, 0.4373], ["Ga", 0.5, 0.8333, 0.4373], ["Ga", 0.5, 0.3333, 0.4373], ["Ga", 0.6667, 0.6667, 0.4373], ["Ga", 0.8333, 1.0, 0.4373], ["Ga", 0.6667, 0.1667, 0.4373], ["Ga", 0.8333, 0.5, 0.4373], ["Ga", 0.0, 0.8333, 0.4373], ["Ga", 1.0, 0.3333, 0.4373], ["N", 0.0, 0.5, 0.4235], ["N", 0.1667, 0.8333, 0.4235], ["N", 0.0, 0.0, 0.4235], ["N", 0.1667, 0.3333, 0.4235], ["N", 0.3333, 0.6667, 0.4235], ["N", 0.3333, 0.1667, 0.4235], ["N", 0.5, 0.5, 0.4235], ["N", 0.6667, 0.8333, 0.4235], ["N", 0.5, 0.0, 0.4235], ["N", 0.6667, 0.3333, 0.4235], ["N", 0.8333, 0.6667, 0.4235], ["N", 0.8333, 0.1667, 0.4235], ["Ga", 0.0, 0.5, 0.3813], ["Ga", 0.1667, 0.8333, 0.3813], ["Ga", 0.0, 0.0, 0.3813], ["Ga", 0.1667, 0.3333, 0.3813], ["Ga", 0.3333, 0.6667, 0.3813], ["Ga", 0.3333, 0.1667, 0.3813], ["Ga", 0.5, 0.5, 0.3813], ["Ga", 0.6667, 0.8333, 0.3813], ["Ga", 0.5, 0.0, 0.3813], ["Ga", 0.6667, 0.3333, 0.3813], ["Ga", 0.8333, 0.6667, 0.3813], ["Ga", 0.8333, 0.1667, 0.3813], ["N", 0.1667, 0.6667, 0.3675], ["N", 0.3333, 1.0, 0.3675], ["N", 0.1667, 0.1667, 0.3675], ["N", 0.3333, 0.5, 0.3675], ["N", 0.5, 0.8333, 0.3675], ["N", 0.5, 0.3333, 0.3675], ["N", 0.6667, 0.6667, 0.3675], ["N", 0.8333, 1.0, 0.3675], ["N", 0.6667, 0.1667, 0.3675], ["N", 0.8333, 0.5, 0.3675], ["N", 0.0, 0.8333, 0.3675], ["N", 1.0, 0.3333, 0.3675], ["H", 0.3333, 1.0, 0.3455], ["H", 0.1667, 0.1667, 0.3455], ["H", 0.3333, 0.5, 0.3455], ["H", 0.5, 0.8333, 0.3455], ["H", 0.6667, 0.6667, 0.3455], ["H", 0.6667, 0.1667, 0.3455], ["H", 0.8333, 0.5, 0.3455], ["H", 0.0, 0.8333, 0.3455], ["H", 1.0, 0.3333, 0.3455], ["Ga", 0.005, 0.5038, 0.0031], ["Ga", 0.1695, 0.8329, 0.0005], ["Ga", 0.01, 0.9995, 0.9956], ["Ga", 0.1607, 0.3274, 0.0012], ["Ga", 0.3347, 0.6631, 0.9996], ["Ga", 0.3388, 0.1727, 0.0014], ["Ga", 0.503, 0.4944, 0.9979], ["Ga", 0.6713, 0.8311, 0.9986], ["Ga", 0.4975, 0.0016, 0.0009], ["Ga", 0.6779, 0.3348, 0.9991], ["Ga", 0.8332, 0.6619, 0.9984], ["Ga", 0.8292, 0.1602, 0.9988], ["N", 0.1746, 0.6702, 0.0148], ["N", 0.3333, 0.0023, 0.0149], ["N", 0.1673, 0.1639, 0.014], ["N", 0.3344, 0.4944, 0.0125], ["N", 0.5031, 0.8337, 0.0118], ["N", 0.51, 0.3349, 0.0134], ["N", 0.6662, 0.6623, 0.0132], ["N", 0.8409, 0.9984, 0.0115], ["N", 0.6668, 0.1648, 0.0142], ["N", 0.8363, 0.5013, 0.0146], ["N", 0.9993, 0.8305, 0.012], ["N", 0.9944, 0.3301, 0.014], ["Ga", 0.1683, 0.6679, 0.0565], ["Ga", 0.3334, 0.0005, 0.0565], ["Ga", 0.1658, 0.1649, 0.0559], ["Ga", 0.3341, 0.4992, 0.0554], ["Ga", 0.5008, 0.8336, 0.0553], ["Ga", 0.5022, 0.3342, 0.0557], ["Ga", 0.6665, 0.6656, 0.0553], ["Ga", 0.8354, 0.9999, 0.0548], ["Ga", 0.6669, 0.1671, 0.056], ["Ga", 0.8327, 0.5003, 0.0562], ["Ga", 0.9992, 0.8334, 0.055], ["Ga", 0.9984, 0.3323, 0.0562], ["N", 0.0, 0.5, 0.0699], ["N", 0.1667, 0.8333, 0.0699], ["N", 0.0, 0.0, 0.0699], ["N", 0.1667, 0.3333, 0.0699], ["N", 0.3333, 0.6667, 0.0699], ["N", 0.3333, 0.1667, 0.0699], ["N", 0.5, 0.5, 0.0699], ["N", 0.6667, 0.8333, 0.0699], ["N", 0.5, 0.0, 0.0699], ["N", 0.6667, 0.3333, 0.0699], ["N", 0.8333, 0.6667, 0.0699], ["N", 0.8333, 0.1667, 0.0699], ["Ga", 0.0, 0.5, 0.1121], ["Ga", 0.1667, 0.8333, 0.1121], ["Ga", 0.0, 0.0, 0.1121], ["Ga", 0.1667, 0.3333, 0.1121], ["Ga", 0.3333, 0.6667, 0.1121], ["Ga", 0.3333, 0.1667, 0.1121], ["Ga", 0.5, 0.5, 0.1121], ["Ga", 0.6667, 0.8333, 0.1121], ["Ga", 0.5, 0.0, 0.1121], ["Ga", 0.6667, 0.3333, 0.1121], ["Ga", 0.8333, 0.6667, 0.1121], ["Ga", 0.8333, 0.1667, 0.1121], ["N", 0.1667, 0.6667, 0.1259], ["N", 0.3333, 1.0, 0.1259], ["N", 0.1667, 0.1667, 0.1259], ["N", 0.3333, 0.5, 0.1259], ["N", 0.5, 0.8333, 0.1259], ["N", 0.5, 0.3333, 0.1259], ["N", 0.6667, 0.6667, 0.1259], ["N", 0.8333, 1.0, 0.1259], ["N", 0.6667, 0.1667, 0.1259], ["N", 0.8333, 0.5, 0.1259], ["N", 0.0, 0.8333, 0.1259], ["N", 1.0, 0.3333, 0.1259], ["Ga", 0.1667, 0.6667, 0.1681], ["Ga", 0.3333, 1.0, 0.1681], ["Ga", 0.1667, 0.1667, 0.1681], ["Ga", 0.3333, 0.5, 0.1681], ["Ga", 0.5, 0.8333, 0.1681], ["Ga", 0.5, 0.3333, 0.1681], ["Ga", 0.6667, 0.6667, 0.1681], ["Ga", 0.8333, 1.0, 0.1681], ["Ga", 0.6667, 0.1667, 0.1681], ["Ga", 0.8333, 0.5, 0.1681], ["Ga", 0.0, 0.8333, 0.1681], ["Ga", 1.0, 0.3333, 0.1681], ["N", 0.0, 0.5, 0.1819], ["N", 0.1667, 0.8333, 0.1819], ["N", 0.0, 0.0, 0.1819], ["N", 0.1667, 0.3333, 0.1819], ["N", 0.3333, 0.6667, 0.1819], ["N", 0.3333, 0.1667, 0.1819], ["N", 0.5, 0.5, 0.1819], ["N", 0.6667, 0.8333, 0.1819], ["N", 0.5, 0.0, 0.1819], ["N", 0.6667, 0.3333, 0.1819], ["N", 0.8333, 0.6667, 0.1819], ["N", 0.8333, 0.1667, 0.1819], ["Ga", 0.0, 0.5, 0.2242], ["Ga", 0.1667, 0.8333, 0.2242], ["Ga", 0.0, 0.0, 0.2242], ["Ga", 0.1667, 0.3333, 0.2242], ["Ga", 0.3333, 0.6667, 0.2242], ["Ga", 0.3333, 0.1667, 0.2242], ["Ga", 0.5, 0.5, 0.2242], ["Ga", 0.6667, 0.8333, 0.2242], ["Ga", 0.5, 0.0, 0.2242], ["Ga", 0.6667, 0.3333, 0.2242], ["Ga", 0.8333, 0.6667, 0.2242], ["Ga", 0.8333, 0.1667, 0.2242], ["N", 0.1667, 0.6667, 0.238], ["N", 0.3333, 1.0, 0.238], ["N", 0.1667, 0.1667, 0.238], ["N", 0.3333, 0.5, 0.238], ["N", 0.5, 0.8333, 0.238], ["N", 0.5, 0.3333, 0.238], ["N", 0.6667, 0.6667, 0.238], ["N", 0.8333, 1.0, 0.238], ["N", 0.6667, 0.1667, 0.238], ["N", 0.8333, 0.5, 0.238], ["N", 0.0, 0.8333, 0.238], ["N", 1.0, 0.3333, 0.238], ["H", 0.3333, 1.0, 0.26], ["H", 0.1667, 0.1667, 0.26], ["H", 0.3333, 0.5, 0.26], ["H", 0.5, 0.8333, 0.26], ["H", 0.6667, 0.6667, 0.26], ["H", 0.6667, 0.1667, 0.26], ["H", 0.8333, 0.5, 0.26], ["H", 0.0, 0.8333, 0.26], ["H", 1.0, 0.3333, 0.26], ["O", 0.7325, 0.3366, 0.9597], ["O", 0.7602, 0.1064, 0.961], ["Ta", 0.6787, 0.6596, 0.9361], ["Nb", 0.2654, 0.2088, 0.717], ["O", 0.6364, 0.6236, 0.8537], ["O", 0.1077, 0.7106, 0.7402], ["Ta", 0.1959, 0.6555, 0.7711], ["O", 0.3791, 0.1555, 0.6997], ["Ta", 0.1134, 0.1787, 0.9331], ["Ta", 0.7601, 0.3493, 0.7668], ["Ta", 0.4989, 0.4213, 0.8425], ["O", 0.9418, 0.7056, 0.8521], ["Ta", 0.7922, 0.6042, 0.8768], ["O", 0.9783, 0.6383, 0.6947], ["O", 0.4293, 0.3443, 0.88], ["O", 0.6781, 0.7942, 0.9601], ["O", 0.5083, 0.2011, 0.9224], ["O", 0.5648, 0.0814, 0.8057], ["O", 0.79, 0.7423, 0.9019], ["O", 0.1009, 0.2812, 0.9637], ["O", 0.018, 0.5466, 0.9646], ["Ta", 0.8972, 0.462, 0.9348], ["O", 0.2496, 0.1254, 0.7573], ["O", 0.6798, 0.9267, 0.7485], ["Nb", 0.8103, 0.4609, 0.6678], ["Nb", 0.5552, 0.4788, 0.7617], ["Ta", 0.6448, 0.1299, 0.9351], ["O", 0.0479, 0.4371, 0.9165], ["O", 0.5128, 0.0691, 0.8613], ["O", 0.7646, 0.7559, 0.8055], ["O", 0.1733, 0.515, 0.6894], ["O", 0.1527, 0.9413, 0.6996], ["O", 0.3185, 0.6348, 0.96], ["Ta", 0.1708, 0.4055, 0.8311], ["Ta", 0.4503, 0.3389, 0.9213], ["Ta", 0.5666, 0.9722, 0.7716], ["O", 0.2808, 0.3372, 0.6878], ["O", 0.1761, 0.8647, 0.6454], ["O", 0.5217, 0.4791, 0.9573], ["Ta", 0.6734, 0.661, 0.671], ["O", 0.6783, 0.3223, 0.6448], ["Nb", 0.0563, 0.1948, 0.6658], ["O", 0.7934, 0.2428, 0.858], ["O", 0.4971, 0.6265, 0.9171], ["O", 0.5039, 0.6338, 0.6918], ["O", 0.771, 0.3453, 0.8065], ["O", 0.3376, 0.6521, 0.6437], ["O", 0.5446, 0.2865, 0.7704], ["O", 0.425, 0.0127, 0.7549], ["O", 0.468, 0.2465, 0.8256], ["O", 0.8995, 0.1858, 0.6489], ["O", 0.3487, 0.4709, 0.8446], ["Ta", 0.9967, 0.0763, 0.8237], ["O", 0.923, 0.8395, 0.7502], ["O", 0.4935, 0.5155, 0.6454], ["O", 0.8113, 0.6322, 0.9584], ["O", 0.3261, 0.1579, 0.643], ["O", 0.1958, 0.5367, 0.7433], ["O", 0.7971, 0.2787, 0.9118], ["O", 0.9063, 0.5725, 0.9031], ["Ta", 0.6324, 0.2206, 0.8367], ["O", 0.6922, 0.8032, 0.6454], ["O", 0.083, 0.6967, 0.8003], ["O", 0.6977, 0.1634, 0.7568], ["O", 0.2569, 0.8194, 0.8536], ["O", 0.9804, 0.1671, 0.9063], ["Ta", 0.1236, 0.8209, 0.83], ["O", 0.1531, 0.2484, 0.809], ["O", 0.9649, 0.5112, 0.6436], ["O", 0.6228, 0.6688, 0.7546], ["O", 0.3423, 0.2002, 0.9615], ["Ta", 0.3786, 0.1114, 0.7803], ["O", 0.819, 0.9612, 0.847], ["O", 0.1884, 0.3549, 0.6422], ["O", 0.0428, 0.0496, 0.6453], ["O", 0.0217, 0.2215, 0.8521], ["O", 0.522, 0.8135, 0.857], ["Ta", 0.306, 0.0232, 0.9393], ["O", 0.7357, 0.5036, 0.7527], ["O", 0.3975, 0.3812, 0.7388], ["O", 0.9445, 0.4394, 0.7534], ["O", 0.2482, 0.1365, 0.9137], ["O", 0.8785, 0.3815, 0.6981], ["O", 0.7922, 0.6205, 0.6438], ["O", 0.904, 0.0286, 0.789], ["O", 0.6208, 0.8715, 0.8009], ["Ta", 0.3174, 0.0179, 0.6649], ["O", 0.0665, 0.1346, 0.705], ["O", 0.6845, 0.5055, 0.6891], ["O", 0.0694, 0.9668, 0.8343], ["O", 0.8423, 0.7856, 0.6943], ["O", 0.4632, 0.0048, 0.6483], ["Nb", 0.0469, 0.5243, 0.7153], ["O", 0.5775, 0.9816, 0.9094], ["O", 0.3166, 0.9336, 0.9068], ["Ta", 0.9508, 0.2995, 0.8832], ["Ta", 0.3119, 0.57, 0.9235], ["O", 0.6399, 0.4827, 0.9112], ["O", 0.3143, 0.6965, 0.8977], ["Ta", 0.4225, 0.8863, 0.8792], ["O", 0.2643, 0.9706, 0.8066], ["O", 0.0562, 0.0115, 0.954], ["O", 0.3824, 0.7873, 0.7739], ["O", 0.514, 0.4808, 0.8015], ["O", 0.2797, 0.373, 0.9218], ["O", 0.1794, 0.5221, 0.802], ["O", 0.6773, 0.4194, 0.855], ["Nb", 0.9939, 0.7977, 0.7148], ["Ta", 0.6633, 0.8031, 0.835], ["O", 0.0826, 0.4585, 0.8612], ["Ta", 0.7734, 0.8426, 0.7694], ["Ta", 0.3418, 0.5263, 0.6694], ["O", 0.4772, 0.0355, 0.9614], ["O", 0.1954, 0.869, 0.9618]]}, "definitions": "The barrier for holes is the channel's valence edge less the insulator's, and that for electrons is the insulator's conduction edge less the channel's. By our own rule, the glass's valence edge passes over one filled level for every 20 anions, which in oxides usually puts it 0.2 to 0.7 eV under the highest, and with nitrogen can put it further. Its conduction edge passes over up to as many empty levels that are spread over fewer than ten atoms.", "run_times": ["r²SCAN and HSE06 on the channel's crystal (4 atoms): 11 s on 16 vCPUs (Intel Xeon).", "melt, quench and vibrations of the glass with PET-MAD, 6 runs (105 atoms): 1,730 to 3,274 s each on 4 vCPUs (AMD EPYC).", "r²SCAN relaxation of the glass in the DFT code, 6 runs (105 atoms): 394 to 1,027 s each on 16 vCPUs (Intel Xeon).", "levels of the glass in the DFT code, once with HSE06 and twice with dielectric-dependent PBE0, 6 runs (105 atoms): 296 to 383 s each on 16 vCPUs (AMD EPYC).", "melt and quench of the insulator on the channel with PET-MAD, 10 runs (282 atoms): 1,090 to 1,834 s each on 16 vCPUs (AMD EPYC, Intel Xeon).", "r²SCAN relaxation of the stack in the DFT code, 10 runs (372 atoms): 410 to 1,244 s each on 16 vCPUs (AMD EPYC, Intel Xeon)."]}